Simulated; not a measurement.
{"formula": "CsAgZnCl5", "space_group": "C2/c", "property": "band gap", "method": {"name": "HSE06, without phonons or spin–orbit coupling", "program": "dft", "known_error": "We have no test on such magnets, and in our tests on 44 magnetic insulators of 3d metals HSE06 missed the measured gap by 0.7 eV on average."}, "notes": ["Coordinates of k are in the reciprocal axes of the conventional cell.", "The remaining notes are on the crystal's structure and ground state.", "r²SCAN+rVV10 can choose the wrong magnetic order, or give one to a crystal that really has none."], "structure": {"cell": {"a": 9.203, "b": 11.835, "c": 8.988, "beta": 109.88}, "sites": [["Cs", "4e", 0, 0.3596, 0.25], ["Ag", "4a", 0, 0, 0], ["Zn", "4e", 0, 0.7031, 0.25], ["Cl", "4e", 0, 0.0685, 0.25], ["Cl", "8f", 0.1128, 0.1857, 0.6076], ["Cl", "8f", 0.1786, 0.3985, 0.9332]], "relaxed_in": "r²SCAN+rVV10", "starting_structure": "a calculated one from the Alexandria database"}, "values": {"band_gap_eV": 1.36, "gap_type": "indirect", "valence_top_at": "zone-boundary point k = (0, 1, 0.5)", "conduction_bottom_at": "zone-boundary point k = (0, 0, 0.5)", "least_direct_gap_eV": 1.41, "least_direct_gap_at": "zone-boundary point k = (0, 1, 0.5)", "sizes_of_the_largest_moments_within_atomic_spheres_μB": {"Ag": 0.36}}, "ground_state": {"method": "r²SCAN+rVV10", "program": "dft", "energy_above_hull_meV_per_atom": 59, "band_gap_eV": 0.36, "magnetic_order": "antiferromagnetic"}, "run_times": {"this_property": ["HSE06 single point with band energies (16 atoms, 18 k-points, bands at 6 k-points, spin-polarised): 88 s on 16 vCPUs (Intel Xeon)."]}}